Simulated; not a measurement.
{"series": "The ions of LuX3, in the gas", "what_changes": "the ligand X", "about": "These values are gathered from the members' own records, and the series may have further members that aren't given here. A pair of members is compared in the methods that have both. The methods disagree on it if two put it in opposite orders, each by more than any stated margin, and it's otherwise too close to tell if one is within that margin. Signs are counted likewise. A percentage is null where the mean size is within the margin. Agreement between methods doesn't show that they're right.", "quantities": [{"quantity": "the vertical ionisation energy, in eV", "methods_and_checks": ["Single points in PySCF, in a triple-zeta basis with diffuse functions (quadruple zeta for CCSD(T)), on ωB97X-D3(BJ) structures, with a shared spin–orbit shift and, unless the value is vertical, zero-point energy. A member may never have been made. The check that follows covers only the members that are marked as within it. On 24 measured vertical ionisation energies of transition metals' compounds (d⁰ and d¹⁰ halides and oxides, metallocenes and two carbonyls), ωB97M-V is off by a mean of 0.22 eV (2.3%), which passes the limit of 5% that was set beforehand, as do its trends."], "members": [{"member": "LuH3 (X = H)", "ωB97M-V": 9.74, "PBE0-D3(BJ)": 9.37, "r²SCAN-D4": 9.22, "B2GP-PLYP-D3(BJ)": 9.54, "CCSD(T)": 9.69}, {"member": "LuMe3 (X = Me)", "ωB97M-V": 8.64, "PBE0-D3(BJ)": 8.25, "r²SCAN-D4": 8.05, "B2GP-PLYP-D3(BJ)": 8.43, "CCSD(T)": 8.61}, {"member": "LuF3 (X = F)", "note": "ωB97M-V is 0.49 eV from CCSD(T) for this value, so the main value is unsure.", "ωB97M-V": 13.57, "PBE0-D3(BJ)": 12.99, "r²SCAN-D4": 12.34, "B2GP-PLYP-D3(BJ)": 13.67, "CCSD(T)": 14.06}, {"member": "LuCl3 (X = Cl)", "ωB97M-V": 11.57, "PBE0-D3(BJ)": 11.01, "r²SCAN-D4": 10.7, "B2GP-PLYP-D3(BJ)": 11.39, "CCSD(T)": 11.71}, {"member": "LuBr3 (X = Br)", "ωB97M-V": 10.7, "PBE0-D3(BJ)": 10.17, "r²SCAN-D4": 9.94, "B2GP-PLYP-D3(BJ)": 10.5, "CCSD(T)": 10.79}, {"member": "LuI3 (X = I)", "ωB97M-V": 9.65, "PBE0-D3(BJ)": 9.17, "r²SCAN-D4": 8.98, "B2GP-PLYP-D3(BJ)": 9.4, "CCSD(T)": 9.61}, {"member": "Lu(OH)3 (X = OH, hydroxo)", "ωB97M-V": 10.45, "PBE0-D3(BJ)": 9.88, "r²SCAN-D4": 9.41, "B2GP-PLYP-D3(BJ)": 10.37, "CCSD(T)": 10.74}], "agreement": {"margin": 0.05, "all methods": {"on_each_member's_sign": {"agree": 7, "disagree": 0}, "on_each_pair's_order": {"agree": 20, "disagree": 0, "too_close_to_tell": 1}}, "PBE0-D3(BJ) against ωB97M-V": {"on_each_member's_sign": {"agree": 7, "disagree": 0}, "on_each_pair's_order": {"agree": 21, "disagree": 0}, "mean_difference": -0.497, "mean_absolute_difference_as_percent_of_the_mean_size": 4.7, "mean_absolute_difference_in_changes_between_members_as_percent_of_their_mean_size": 5.5}, "r²SCAN-D4 against ωB97M-V": {"on_each_member's_sign": {"agree": 7, "disagree": 0}, "on_each_pair's_order": {"agree": 21, "disagree": 0}, "mean_difference": -0.811, "mean_absolute_difference_as_percent_of_the_mean_size": 7.6, "mean_absolute_difference_in_changes_between_members_as_percent_of_their_mean_size": 16.5}, "B2GP-PLYP-D3(BJ) against ωB97M-V": {"on_each_member's_sign": {"agree": 7, "disagree": 0}, "on_each_pair's_order": {"agree": 21, "disagree": 0}, "mean_difference": -0.146, "mean_absolute_difference_as_percent_of_the_mean_size": 1.6, "mean_absolute_difference_in_changes_between_members_as_percent_of_their_mean_size": 6.8}, "CCSD(T) against ωB97M-V": {"on_each_member's_sign": {"agree": 7, "disagree": 0}, "on_each_pair's_order": {"agree": 20, "disagree": 0, "too_close_to_tell": 1}, "mean_difference": 0.127, "mean_absolute_difference_as_percent_of_the_mean_size": 1.5, "mean_absolute_difference_in_changes_between_members_as_percent_of_their_mean_size": 12.5}}}, {"quantity": "the adiabatic ionisation energy, in eV", "methods_and_checks": ["Single points in PySCF, in a triple-zeta basis with diffuse functions (quadruple zeta for CCSD(T)), on ωB97X-D3(BJ) structures, with a shared spin–orbit shift and, unless the value is vertical, zero-point energy. A member may never have been made. Each ion has the lowest form that any start reached. Other isomers weren't searched for, and may lie lower. The check that follows covers only the members that are marked as within it. On 23 measured adiabatic ionisation energies of transition metals' compounds (small oxides, carbonyls, Cp compounds and three monofluorides), ωB97M-V is off by a mean of 0.22 eV (2.9%), which passes the limit of 5% that was set beforehand, as do its trends."], "members": [{"member": "LuH3 (X = H)", "note": "LuH3⁺ has 1 new H–H contact at a bonding distance (0.76 Å). So this value isn't comparable with an intact ion's.", "ωB97M-V": 7.73, "PBE0-D3(BJ)": 7.51, "r²SCAN-D4": 7.62, "B2GP-PLYP-D3(BJ)": 7.38, "CCSD(T)": 7.53}, {"member": "LuMe3 (X = Me)", "ωB97M-V": 8.04, "PBE0-D3(BJ)": 7.83, "r²SCAN-D4": 7.7, "B2GP-PLYP-D3(BJ)": 7.89, "CCSD(T)": 7.99}, {"member": "LuF3 (X = F)", "ωB97M-V": 12.51, "PBE0-D3(BJ)": 12.33, "r²SCAN-D4": 12.13, "B2GP-PLYP-D3(BJ)": 12.7, "CCSD(T)": 12.79}, {"member": "LuCl3 (X = Cl)", "ωB97M-V": 10.77, "PBE0-D3(BJ)": 10.56, "r²SCAN-D4": 10.51, "B2GP-PLYP-D3(BJ)": 10.75, "CCSD(T)": 10.85}, {"member": "LuBr3 (X = Br)", "ωB97M-V": 10.03, "PBE0-D3(BJ)": 9.84, "r²SCAN-D4": 9.83, "B2GP-PLYP-D3(BJ)": 10.0, "CCSD(T)": 10.12}, {"member": "LuI3 (X = I)", "ωB97M-V": 9.19, "PBE0-D3(BJ)": 8.99, "r²SCAN-D4": 9.0, "B2GP-PLYP-D3(BJ)": 9.09, "CCSD(T)": 9.22}, {"member": "Lu(OH)3 (X = OH, hydroxo)", "ωB97M-V": 9.82, "PBE0-D3(BJ)": 9.55, "r²SCAN-D4": 9.38, "B2GP-PLYP-D3(BJ)": 9.88, "CCSD(T)": 10.0}], "agreement": {"margin": 0.05, "all methods": {"on_each_member's_sign": {"agree": 7, "disagree": 0}, "on_each_pair's_order": {"agree": 21, "disagree": 0}}, "PBE0-D3(BJ) against ωB97M-V": {"on_each_member's_sign": {"agree": 7, "disagree": 0}, "on_each_pair's_order": {"agree": 21, "disagree": 0}, "mean_difference": -0.211, "mean_absolute_difference_as_percent_of_the_mean_size": 2.2, "mean_absolute_difference_in_changes_between_members_as_percent_of_their_mean_size": 1.6}, "r²SCAN-D4 against ωB97M-V": {"on_each_member's_sign": {"agree": 7, "disagree": 0}, "on_each_pair's_order": {"agree": 21, "disagree": 0}, "mean_difference": -0.274, "mean_absolute_difference_as_percent_of_the_mean_size": 2.8, "mean_absolute_difference_in_changes_between_members_as_percent_of_their_mean_size": 7.3}, "B2GP-PLYP-D3(BJ) against ωB97M-V": {"on_each_member's_sign": {"agree": 7, "disagree": 0}, "on_each_pair's_order": {"agree": 21, "disagree": 0}, "mean_difference": -0.0571, "mean_absolute_difference_as_percent_of_the_mean_size": 1.3, "mean_absolute_difference_in_changes_between_members_as_percent_of_their_mean_size": 10.3}, "CCSD(T) against ωB97M-V": {"on_each_member's_sign": {"agree": 7, "disagree": 0}, "on_each_pair's_order": {"agree": 21, "disagree": 0}, "mean_difference": 0.0586, "mean_absolute_difference_as_percent_of_the_mean_size": 1.3, "mean_absolute_difference_in_changes_between_members_as_percent_of_their_mean_size": 9.5}}}, {"quantity": "the adiabatic electron affinity, in eV", "methods_and_checks": ["Single points in PySCF, in a triple-zeta basis with diffuse functions (quadruple zeta for CCSD(T)), on ωB97X-D3(BJ) structures, with a shared spin–orbit shift and, unless the value is vertical, zero-point energy. A member may never have been made. Each ion has the lowest form that any start reached. Other isomers weren't searched for, and may lie lower. The check that follows covers only the members that are marked as within it. On 36 measured adiabatic electron affinities of transition metals' compounds (mostly oxides and carbonyls, with only two halides), ωB97M-V is off by a mean of 0.20 eV (9.8%), which passes the limit of 12% that was set beforehand, as do its trends."], "members": [{"member": "LuH3 (X = H)", "ωB97M-V": 0.69, "PBE0-D3(BJ)": 0.9, "r²SCAN-D4": 0.97, "B2GP-PLYP-D3(BJ)": 0.78, "CCSD(T)": 0.86}, {"member": "LuMe3 (X = Me)", "ωB97M-V": 0.66, "PBE0-D3(BJ)": 0.82, "r²SCAN-D4": 0.85, "B2GP-PLYP-D3(BJ)": 0.79, "CCSD(T)": 0.87}, {"member": "LuF3 (X = F)", "ωB97M-V": 1.12, "PBE0-D3(BJ)": 1.27, "r²SCAN-D4": 1.29, "B2GP-PLYP-D3(BJ)": 1.22, "CCSD(T)": 1.23}, {"member": "LuCl3 (X = Cl)", "ωB97M-V": 1.46, "PBE0-D3(BJ)": 1.58, "r²SCAN-D4": 1.61, "B2GP-PLYP-D3(BJ)": 1.55, "CCSD(T)": 1.58}, {"member": "LuBr3 (X = Br)", "ωB97M-V": 1.56, "PBE0-D3(BJ)": 1.67, "r²SCAN-D4": 1.7, "B2GP-PLYP-D3(BJ)": 1.62, "CCSD(T)": 1.67}, {"member": "LuI3 (X = I)", "ωB97M-V": 1.69, "PBE0-D3(BJ)": 1.77, "r²SCAN-D4": 1.81, "B2GP-PLYP-D3(BJ)": 1.7, "CCSD(T)": 1.76}, {"member": "Lu(OH)3 (X = OH, hydroxo)", "ωB97M-V": 0.36, "PBE0-D3(BJ)": 0.55, "r²SCAN-D4": 0.57, "B2GP-PLYP-D3(BJ)": 0.46, "CCSD(T)": 0.47}], "agreement": {"margin": 0.05, "all methods": {"on_each_member's_sign": {"agree": 7, "disagree": 0}, "on_each_pair's_order": {"agree": 20, "disagree": 0, "too_close_to_tell": 1}}, "PBE0-D3(BJ) against ωB97M-V": {"on_each_member's_sign": {"agree": 7, "disagree": 0}, "on_each_pair's_order": {"agree": 20, "disagree": 0, "too_close_to_tell": 1}, "mean_difference": 0.146, "mean_absolute_difference_as_percent_of_the_mean_size": 13.5, "mean_absolute_difference_in_changes_between_members_as_percent_of_their_mean_size": 9.0}, "r²SCAN-D4 against ωB97M-V": {"on_each_member's_sign": {"agree": 7, "disagree": 0}, "on_each_pair's_order": {"agree": 20, "disagree": 0, "too_close_to_tell": 1}, "mean_difference": 0.18, "mean_absolute_difference_as_percent_of_the_mean_size": 16.7, "mean_absolute_difference_in_changes_between_members_as_percent_of_their_mean_size": 10.1}, "B2GP-PLYP-D3(BJ) against ωB97M-V": {"on_each_member's_sign": {"agree": 7, "disagree": 0}, "on_each_pair's_order": {"agree": 20, "disagree": 0, "too_close_to_tell": 1}, "mean_difference": 0.0829, "mean_absolute_difference_as_percent_of_the_mean_size": 7.7, "mean_absolute_difference_in_changes_between_members_as_percent_of_their_mean_size": 6.9}, "CCSD(T) against ωB97M-V": {"on_each_member's_sign": {"agree": 7, "disagree": 0}, "on_each_pair's_order": {"agree": 20, "disagree": 0, "too_close_to_tell": 1}, "mean_difference": 0.129, "mean_absolute_difference_as_percent_of_the_mean_size": 11.9, "mean_absolute_difference_in_changes_between_members_as_percent_of_their_mean_size": 8.4}}}, {"quantity": "the peak of the total cross section for ionisation by electrons, in Å²", "methods_and_checks": ["The binary-encounter-Bethe (BEB) model, on PySCF's Hartree–Fock orbitals with its threshold moved to DFT's ionisation energy, or on G₀W₀'s levels from ωB97X-D3(BJ). Both have core potentials beyond Ne. On 1 measured peak cross section of a transition metal's compound, BEB on Hartree–Fock's levels is off by 0.30 Å² (2.0%), but that is too few to judge."], "members": [{"member": "LuH3 (X = H)", "BEB on Hartree–Fock's levels": 6.27, "BEB on G₀W₀'s levels": 6.48}, {"member": "LuMe3 (X = Me)", "BEB on Hartree–Fock's levels": 14.2, "BEB on G₀W₀'s levels": 15.7}, {"member": "LuF3 (X = F)", "BEB on Hartree–Fock's levels": 6.64, "BEB on G₀W₀'s levels": 7.62}, {"member": "LuCl3 (X = Cl)", "BEB on Hartree–Fock's levels": 12.7, "BEB on G₀W₀'s levels": 14.1}, {"member": "LuBr3 (X = Br)", "BEB on Hartree–Fock's levels": 15.1, "BEB on G₀W₀'s levels": 16.7}, {"member": "LuI3 (X = I)", "BEB on Hartree–Fock's levels": 18.8, "BEB on G₀W₀'s levels": 20.5}, {"member": "Lu(OH)3 (X = OH, hydroxo)", "BEB on Hartree–Fock's levels": 9.43, "BEB on G₀W₀'s levels": 10.2}], "agreement": {"BEB on G₀W₀'s levels against BEB on Hartree–Fock's levels": {"on_each_member's_sign": {"agree": 7, "disagree": 0}, "on_each_pair's_order": {"agree": 21, "disagree": 0}, "mean_difference": 1.17, "mean_absolute_difference_as_percent_of_the_mean_size": 9.8, "mean_absolute_difference_in_changes_between_members_as_percent_of_their_mean_size": 11.2}}}, {"quantity": "the mean static electronic polarisability, in Å³", "methods_and_checks": ["ωB97M-V without its VV10 term, in PySCF, with all electrons in x2c-TZVPPall and diffuse functions. The polarisability is the electronic part alone, from the dipole in small static fields. The check that follows covers only the members that are marked as within it. On 16 measured polarisabilities (of hydrides, halides, three metallocenes and OsO4), ωB97M-V is off by a mean of 0.31 Å³ (3.6%), which passes the limit of 6% that was set beforehand, as do its trends."], "members": [{"member": "LuH3 (X = H)", "ωB97M-V": 6.79}, {"member": "LuMe3 (X = Me)", "ωB97M-V": 12.4}, {"member": "LuF3 (X = F)", "ωB97M-V": 4.38}, {"member": "LuCl3 (X = Cl)", "ωB97M-V": 11.4}, {"member": "LuBr3 (X = Br)", "ωB97M-V": 15.0}, {"member": "LuI3 (X = I)", "ωB97M-V": 21.3}, {"member": "Lu(OH)3 (X = OH, hydroxo)", "ωB97M-V": 7.02}]}]}